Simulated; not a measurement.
{"formula": "Na2NiInF7", "space_group": "Pnma", "property": "lattice thermal conductivity", "of": {"temperature_K": 300}, "method": {"name": "the phonons' Boltzmann equation with three-phonon, four-phonon and isotope scattering but none by spins, and wave-like tunnelling between branches, on forces from r²SCAN+U", "program": "The DFT code, phono3py 4.13 and FourPhonon 1.3, with our own scripts for the force constants", "known_error": "In our tests near 300 K, some in PBEsol, crystals that were too anharmonic for this method or had imaginary modes came out at 0.3 to 4 times the measured value."}, "notes": ["The crystal is taken as perfectly ordered, and any mixing of its elements on one kind of site, as in a solid solution, would usually lower the conductivity, and greatly if their masses differ widely.", "The forces are those of the antiferromagnetic state that was calculated, at 0 K. Heat that the spins carry is left out, and so is their scattering of phonons. That scattering would lower the lattice's part, above all where the spins are disordered. In our test at 300 K, MnF₂, MnO and MnTe, and NiO and Fe₂O₃ with a U, came out at 0.7 to 1.4 times their measured conductivities, but Cr₂O₃ at 3.4 times.", "An element's sites are numbered in the order in which the structure lists them.", "Wavevectors q are in the reciprocal axes of the conventional cell.", "The remaining notes are on the crystal's structure and ground state.", "In our tests on five chlorides and bromides, the gap in r²SCAN with a U was up to 1.5 eV too narrow. We have tested no fluoride, whose gap may be several eV too narrow.", "r²SCAN+U can choose the wrong magnetic order, or give one to a crystal that really has none."], "caution": "Some of these results are doubtful; see the notes after them.", "values": {"conductivity_W_per_m_K": null}, "structure": {"cell": {"a": 10.249, "b": 7.311, "c": 7.458}, "sites": [["Na", "4a", 0, 0, 0], ["Na", "4c", 0.232, 0.25, 0.2542], ["Ni", "4b", 0, 0, 0.5], ["In", "4c", 0.2279, 0.25, 0.7271], ["F", "4c", 0.0742, 0.25, 0.4894], ["F", "4c", 0.1387, 0.25, 0.9781], ["F", "4c", 0.3472, 0.25, 0.5055], ["F", "8d", 0.1325, 0.5528, 0.3119], ["F", "8d", 0.128, 0.509, 0.7022]], "relaxed_in": "r²SCAN+U (U = 2.4 eV on Ni)", "starting_structure": "a calculated one from the Materials Project"}, "ground_state": {"method": "r²SCAN+U", "program": "dft", "energy_above_hull_meV_per_atom": 0, "magnetic_order": "antiferromagnetic"}, "notes_on_the_results": {"notes": ["The conductivity isn't settled, since at 300 K the calculated widths of its phonons are on average 10.0% of their frequencies, and we trust this perturbation theory only up to 8%. Without four-phonon scattering, whose calculated rates are unsure once they are so high, the mean width would be 5.7%. The fitted force constants give no imaginary phonon.", "The solution itself came to 1.21 W/(m K), as a mean over directions. That and the figures below may be far off, and count as no values. In our tests, crystals that were too anharmonic mostly came out at 0.4 to 0.9 times their measured conductivities, but CuI at 4 times. The force constants were fitted to the forces in 36 randomly displaced supercells, with Born charges found by perturbation theory with PBEsol+U, on the crystal as relaxed in that, with a U of 6.2 eV on Ni.", "By direction, the solution came to 1.18 W/(m K) along a, 1.33 along b and 1.14 along c.", "The heat capacity is 2.83 MJ/(m³ K). In displacements as large as classical thermal motion's, the cubic forces are 22% of the harmonic ones. The strongest bonds set that figure, which says little of a loosely held atom. Over all the modes, most of which carry little heat, the phonons' widths are on average 10.0% of their frequencies, and would be 5.7% without four-phonon scattering. Four-phonon collisions make 23% of the scattering of those that carry the heat.", "Half of the heat is carried by phonons below 46 cm⁻¹, and nine tenths below 252, in a spectrum that reaches 552. Half is carried by free paths of over 6.6 nm, in modes that hold 0.36% of the heat capacity. Half is carried by phonons that are faster than 2.6 km/s, and half by those that live longer than 2.5 ps. These medians follow whichever modes still carry the heat, so more scattering can raise them.", "By frequency, in steps of 50 cm⁻¹ from zero, the shares of the heat are 56, 20, 4, 4, 5, 3, 2 and 1%, with 4% above 400. By branch, counted from the lowest at each wavevector, the first 6 carry 20, 33, 5, 13, 1 and 0%, and the other 126 together 29%.", "These are the 8 modes with the largest shares of the heat on this mesh of 125 wavevectors, each with its number of equivalent wavevectors, its frequency, speed and lifetime, and their joint share: branch 2 at q = (0, 1/5, 0), ×2, 27 cm⁻¹, 2.9 km/s, 20 ps, 7.8%; branch 2 at q = (1/5, 1/5, 0), ×4, 33 cm⁻¹, 2.7 km/s, 9.9 ps, 5.4%; branch 1 at q = (0, 0, 1/5), ×2, 26 cm⁻¹, 2.8 km/s, 14 ps, 4.8%; branch 4 at q = (0, 1/5, 0), ×2, 47 cm⁻¹, 4.7 km/s, 4.1 ps, 4.2%; branch 2 at q = (1/5, 1/5, 1/5), ×8, 41 cm⁻¹, 2.6 km/s, 4.2 ps, 3.8%; branch 2 at q = (1/5, 0, 1/5), ×4, 31 cm⁻¹, 2.6 km/s, 7.4 ps, 3.5%; branch 2 at q = (1/5, 0, 0), ×2, 20 cm⁻¹, 3.0 km/s, 13 ps, 3.4%; branch 2 at q = (0, 0, 1/5), ×2, 27 cm⁻¹, 2.9 km/s, 7.7 ps, 2.9%. The modes nearest Γ also stand for the longer waves that the mesh misses, so their shares, and those of the lowest frequencies, depend on the mesh. The four-phonon rates are sampled at random, so the lifetime and share of a mode that is scattered mostly that way can be far off.", "It would be 17% higher without four-phonon scattering, the same with one isotope of each element, and the same by relaxation times, which treat every collision as resisting the flow. Tunnelling between modes gives 56% of it, or 0.68 W/(m K), which is left out of the shares of the heat above. Our own correction for the longest sound waves, which phono3py's mesh samples poorly, gives 9% of the conductivity. In grains of 100 nm, whose walls scatter every phonon, it is 1.14 W/(m K), or 94% as much. That includes 0.68 W/(m K) of tunnelling, which was calculated again with the walls' scattering added to the modes' widths. Of the heat in those grains, tunnelling aside, half is carried below 50 cm⁻¹ and nine tenths below 274, and the lowest three branches carry 52%. With tunnelling, the conductivity within such a grain is 1.12 W/(m K) along a, 1.22 along b and 1.08 along c. Tunnelling isn't calculated again for the mean values without four-phonon scattering and with one isotope of each element, but is held at 0.68 W/(m K).", "By the fitted force constants, the lowest optical mode at Γ is 26 cm⁻¹, with 64% of its kinetic energy on F (27% on F4 and 24% on F5) and 31% on In; and the lowest mode of the waves that double the cell, at q = (1/2, 0, 0), is 42 cm⁻¹, moving the atoms mostly along c, with 44% of its kinetic energy on F (14% on F4 and 13% on F5), 35% on In and 14% on Na. Under 40 cm⁻¹ the fit can be off by tens of cm⁻¹, and can hide a weak instability. A mode can be low because its atoms are heavy, so these shares needn't show which atom is held most loosely.", "At 300 K its phonons are strongly damped. Heat then also shifts their frequencies, which is left out, and can change the value by a third or more.", "A separate calculation of its harmonic spectrum, by frozen waves, found no imaginary mode at its own wavevectors."]}, "run_times": {"this_property": ["Drawing of randomly displaced supercells: 3 s on 4 vCPUs (AMD EPYC).", "r²SCAN+U single point, 40 runs (spin-polarised): from 20 s (132 atoms, 2 k-points) to 6.1 min (220 atoms, 6 k-points) on 16 vCPUs, summing to 64 min.", "PBEsol+U single point, 2 runs (44 atoms, spin-polarised): 27 s (72 k-points) and 29 s (24 k-points) on 16 vCPUs.", "PBEsol+U relaxation (44 atoms, 24 k-points, spin-polarised, 5 steps): 19 s on 16 vCPUs (AMD EPYC).", "PBEsol+U single point with band energies, 2 runs (44 atoms, 72 k-points, spin-polarised): 57 s (bands at 5 k-points) and 84 s (bands at 56 k-points) on 16 vCPUs (Intel Xeon).", "PBEsol+U DFPT permittivity and Born charges with their ground state (44 atoms, 3×3×3 k-mesh, further k-points of its own for the field's response, spin-polarised): 5.4 min on 16 vCPUs (Intel Xeon).", "phono3py and FourPhonon, phonon Boltzmann transport with three-phonon scattering and randomly sampled four-phonon processes, after a fit of force constants to given forces (44 atoms, 125 three-phonon q-points): 8.6 min on 16 vCPUs (AMD EPYC).", "Together these used 22 vCPU-hours."]}}